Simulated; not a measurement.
{"title": "C in place of Si, by its depth in Si(001)-2×1, strained by −1.5% in its plane", "sort": "surface segregation", "process": "epitaxy on Si from the vapour, or its doping, pretreatment or contamination", "equation": "C (deep) + Si (shallow) → C (shallow) + Si (deep)", "surface": "Si(001)-2×1, strained by −1.5% in its plane: rows of dimers, eight to a cell. It is clean.", "series": [{"series": "surface segregation, as the strain changes (dopant: C; crystal: Si; face: (001)-2×1; cover: none)", "what_changes": "the strain", "here": "strained by −1.5% in its plane"}, {"series": "surface segregation, as the dopant changes (crystal: Si; face: (001)-2×1; cover: none; strain: strained by −1.5% in its plane)", "what_changes": "the dopant", "here": "C"}, {"series": "surface segregation, as the cover changes (dopant: C; crystal: Si; face: (001)-2×1; strain: strained by −1.5% in its plane)", "what_changes": "the cover", "here": "none"}], "method": {"slab": "The slab has 14 atomic layers, and was built, before its strain, at the bulk's r²SCAN+rVV10 lattice constants. Its lowest two layers are held, as is the underside's ending of H. The top's reconstruction and cover were chosen, and weren't tested against others. The dopant was relaxed from the lattice's sites. No other form, such as an interstitial, was searched for. For this record DFT relaxed all but the 64 held atoms of the slab's 256 (Si₂₂₃CH₃₂), in a periodic cell of 15.14 by 15.14 Å at 90° (2.29 nm²) that is 32.5 Å high. Any DFT that went into making the slab beforehand, as for its lattice constants, was done in our DFT code, another plane-wave PAW code.", "dft": "Plane-wave PAW DFT in VASP 6.6.1, with a cutoff of 500 eV, the single k-point (0.25, 0.25), Gaussian smearing of 0.02 eV and a dipole correction. The PAW datasets are VASP's C_GW_new, H_GW and Si, whose projectors are applied in real space on slabs. Structures were converged on r²SCAN+rVV10's own forces, to 0.03 eV/Å unless a doubt says otherwise, by our optimiser, in which a learned potential only chooses the next point. Each energy is then a single point from a fresh start, with its total moment held at a whole number. Where a closed shell on a slab had orbitals that polarise easily, or a narrow gap, a start with opposed moments was tried too, and a triplet if that won, if the gap was narrow or, in r²SCAN+rVV10, if one atom had filled and empty levels close together. A molecule with a small gap was tried at other total moments. Other methods began from r²SCAN+rVV10's moments, and on a slab kept an open shell's total. The lowest state is given, and that search can miss a lower one. The values in HSE06-D3(BJ), rev-vdW-DF2 and RPBE are such single points on r²SCAN+rVV10's structures, and not those methods' own minima or saddles. RPBE has no dispersion term, so can put a state that dispersion binds, as it does a large adsorbed molecule, far too high. Short launches in RPBE start each run, seed its spins, and print the charges of r²SCAN+rVV10's orbitals, which they then hold still. Their energies and forces, of which VASP can warn, aren't used.", "search": "Each slab was relaxed by DFT from the built lattice, with no search for rebuilt forms, so a lower form may exist."}, "known_errors": ["This sort of step missed our check against measurements. Against 6 measured segregation enthalpies on Si(001) and Ge(001), r²SCAN+rVV10 was off by 0.29 eV on average (53% of their mean size), and too low in 4. On the same structures the error was 0.30 eV (53%) in HSE06-D3(BJ), 0.26 eV (47%) in rev-vdW-DF2, 0.28 eV (51%) in RPBE. Of 9 differences over 0.3 eV between those cases, r²SCAN+rVV10 had the right sign in 8, and was off by 0.39 eV (72%) on average. The references are all one laboratory's, from growth that may not have reached equilibrium, and no compound was checked. These checks, and any counts of repeated searches, are from calculations in our DFT code, another code. On our DFT code's structures for 81 cases, VASP's barriers and energies differed from that code's by a mean 0.016 eV in r²SCAN+rVV10 (1.4% of their mean size), by 0.009 eV or less in HSE06-D3(BJ) and RPBE (under 1%), and by 0.031 eV in rev-vdW-DF2 (3%). In the 38 quickest of 64 cases that were repeated whole, r²SCAN+rVV10's values differed by a median 0.013 eV (1%). But three of those searches ended with another path or site, and had values up to fourfold, or 1.5 eV, apart.", "In our DFT code, a finer k-mesh moved barriers and reaction energies by under 0.01 eV on average (under 1%), and by 0.17 eV at most.", "Segregation energies can depend more on the k-mesh than that average, where the dopant gives a carrier. A dopant can also give its carrier to the surface's own states, and its energy then needn't have levelled off by the deep reference's layer. Those tests were in our DFT code.", "Energies are electronic ones, extrapolated to no smearing, with no zero-point, thermal or entropy terms and no spin–orbit coupling. They hold for this slab and coverage, and the slab's size wasn't varied for this case."], "values": [{"quantity": "segregation energy to the top atomic layer", "definition": "The neutral slab's energy with the C atom there, less that with it in the ninth atomic layer, so it's negative where the shallower site is favoured. There is one C atom to 229 Å² of the face, so neither state is the dilute bulk's.", "eV": {"r²SCAN+rVV10": -0.69, "HSE06-D3(BJ)": -0.62, "rev-vdW-DF2": -0.52, "RPBE": -0.6}, "agreement": "The slab's 3 methods with dispersion agree on the sign, and span 0.17 eV, or 25% of r²SCAN+rVV10's value. RPBE, without dispersion, has the same sign as r²SCAN+rVV10."}, {"quantity": "segregation energy to the second atomic layer", "definition": "As for the value before, at this site.", "eV": {"r²SCAN+rVV10": -0.22, "HSE06-D3(BJ)": -0.11, "rev-vdW-DF2": -0.18, "RPBE": -0.23}, "agreement": "The slab's 3 methods with dispersion agree on the sign, and span 0.11 eV, or 50% of r²SCAN+rVV10's value. RPBE, without dispersion, has the same sign as r²SCAN+rVV10."}, {"quantity": "segregation energy to the third atomic layer (between the dimer rows)", "definition": "As for the value before, at this site.", "eV": {"r²SCAN+rVV10": 0.38, "HSE06-D3(BJ)": 0.39, "rev-vdW-DF2": 0.32, "RPBE": 0.32}, "agreement": "The slab's 3 methods with dispersion agree on the sign, and span 0.07 eV, or 18% of r²SCAN+rVV10's value. RPBE, without dispersion, has the same sign as r²SCAN+rVV10."}, {"quantity": "segregation energy to the third atomic layer (under a dimer row)", "definition": "As for the value before, at this site.", "eV": {"r²SCAN+rVV10": -0.7, "HSE06-D3(BJ)": -0.6, "rev-vdW-DF2": -0.64, "RPBE": -0.68}, "agreement": "The slab's 3 methods with dispersion agree on the sign, and span 0.10 eV, or 14% of r²SCAN+rVV10's value. RPBE, without dispersion, has the same sign as r²SCAN+rVV10."}, {"quantity": "segregation energy to the fourth atomic layer (between the dimer rows)", "definition": "As for the value before, at this site.", "eV": {"r²SCAN+rVV10": 0.29, "HSE06-D3(BJ)": 0.32, "rev-vdW-DF2": 0.24, "RPBE": 0.24}, "agreement": "The slab's 3 methods with dispersion agree on the sign, and span 0.08 eV, or 28% of r²SCAN+rVV10's value. RPBE, without dispersion, has the same sign as r²SCAN+rVV10."}, {"quantity": "segregation energy to the fourth atomic layer (under a dimer row)", "definition": "As for the value before, at this site.", "eV": {"r²SCAN+rVV10": -0.64, "HSE06-D3(BJ)": -0.66, "rev-vdW-DF2": -0.59, "RPBE": -0.59}, "agreement": "The slab's 3 methods with dispersion agree on the sign, and span 0.07 eV, or 11% of r²SCAN+rVV10's value. RPBE, without dispersion, has the same sign as r²SCAN+rVV10."}, {"quantity": "segregation energy to the sixth atomic layer", "definition": "As for the value before, at this site.", "eV": {"r²SCAN+rVV10": -0.06, "HSE06-D3(BJ)": -0.05, "rev-vdW-DF2": -0.06, "RPBE": -0.07}, "agreement": "The slab's 3 methods with dispersion agree on the sign, and span 0.01 eV. RPBE, without dispersion, has the same sign as r²SCAN+rVV10."}], "notes": ["HSE06-D3(BJ)'s exact exchange is on VASP's coarser grid (PRECFOCK = Fast). "], "states": {"about": "All of these are r²SCAN+rVV10's, unless a key names another method. An atom's number is its place in the cell, and a bonded neighbour is any atom within about 1.3 times the sum of the covalent radii, which at a saddle can be a mere contact. A slab's gap and edges are those of the whole thin slab at its k-points, surface states and underside included, so they aren't the material's own. Those points omit Γ, so they can overstate even the slab's gap, and serve only to compare states. The dipole is the whole cell's, and is positive where its positive end is on top. Bader's charges are left out where their basins were doubtful, and on a slab with covalent bonds between like atoms, where their signs can mislead. Hirshfeld's are on another scale, and are usually several times smaller. ", "each": [{"state": "C in the top atomic layer", "formula": "Si₂₂₃CH₃₂", "forms_relaxed_by_dft": 2, "bonded_neighbours_Å": {"C11": "Si12 1.80, Si23 1.86, Si27 1.86"}, "hirshfeld_charges_e": {"C11": -0.32}, "gap_eV": {"r²SCAN+rVV10": 0.61, "HSE06-D3(BJ)": 0.99}, "band_edges_from_the_vacuum_eV": {"r²SCAN+rVV10": {"highest_filled": -5.27, "lowest_empty": -4.66}, "HSE06-D3(BJ)": {"highest_filled": -5.42, "lowest_empty": -4.43}}, "dipole_e_Å": -0.25, "positions_Å": "C11 8.41 7.57 24.03; Si12 10.21 7.57 24.10; Si23 7.74 5.94 23.46; Si27 7.74 9.20 23.45"}, {"state": "C in the second atomic layer", "formula": "Si₂₂₃CH₃₂", "forms_relaxed_by_dft": 4, "bonded_neighbours_Å": {"C23": "Si7 1.92, Si11 1.92, Si38 1.99, Si39 2.05"}, "hirshfeld_charges_e": {"C23": -0.27}, "gap_eV": {"r²SCAN+rVV10": 0.58, "HSE06-D3(BJ)": 0.93}, "band_edges_from_the_vacuum_eV": {"r²SCAN+rVV10": {"highest_filled": -5.25, "lowest_empty": -4.67}, "HSE06-D3(BJ)": {"highest_filled": -5.41, "lowest_empty": -4.48}}, "dipole_e_Å": -0.32, "positions_Å": "Si7 8.55 4.09 23.88; Si11 8.48 7.34 23.91; C23 7.83 5.70 23.14; Si38 6.04 5.69 22.27; Si39 9.45 5.69 21.89"}, {"state": "C in the third atomic layer (between the dimer rows)", "formula": "Si₂₂₃CH₃₂", "forms_relaxed_by_dft": 2, "bonded_neighbours_Å": {"C38": "Si54 2.00, Si58 2.00, Si23 2.00, Si22 2.00"}, "hirshfeld_charges_e": {"C38": -0.26}, "gap_eV": {"r²SCAN+rVV10": 0.6, "HSE06-D3(BJ)": 0.97}, "band_edges_from_the_vacuum_eV": {"r²SCAN+rVV10": {"highest_filled": -5.31, "lowest_empty": -4.71}, "HSE06-D3(BJ)": {"highest_filled": -5.45, "lowest_empty": -4.48}}, "dipole_e_Å": -0.33, "positions_Å": "Si22 3.99 5.74 23.11; Si23 7.37 5.62 23.11; C38 5.68 5.68 22.05; Si54 5.65 4.03 20.92; Si58 5.71 7.33 20.92"}, {"state": "C in the third atomic layer (under a dimer row)", "formula": "Si₂₂₃CH₃₂", "forms_relaxed_by_dft": 2, "bonded_neighbours_Å": {"C39": "Si55 1.93, Si59 1.93, Si23 1.97, Si24 1.97"}, "hirshfeld_charges_e": {"C39": -0.28}, "gap_eV": {"r²SCAN+rVV10": 0.64, "HSE06-D3(BJ)": 1.02}, "band_edges_from_the_vacuum_eV": {"r²SCAN+rVV10": {"highest_filled": -5.31, "lowest_empty": -4.67}, "HSE06-D3(BJ)": {"highest_filled": -5.49, "lowest_empty": -4.47}}, "dipole_e_Å": -0.32, "positions_Å": "Si23 7.97 5.67 23.00; Si24 10.96 5.69 23.00; C39 9.46 5.68 21.71; Si55 9.45 4.05 20.68; Si59 9.48 7.31 20.68"}, {"state": "C in the fourth atomic layer (between the dimer rows)", "formula": "Si₂₂₃CH₃₂", "forms_relaxed_by_dft": 2, "bonded_neighbours_Å": {"C58": "Si75 2.00, Si42 2.01, Si38 2.01, Si74 2.01"}, "hirshfeld_charges_e": {"C58": -0.26}, "gap_eV": {"r²SCAN+rVV10": 0.62, "HSE06-D3(BJ)": 1.0}, "band_edges_from_the_vacuum_eV": {"r²SCAN+rVV10": {"highest_filled": -5.33, "lowest_empty": -4.71}, "HSE06-D3(BJ)": {"highest_filled": -5.47, "lowest_empty": -4.48}}, "dipole_e_Å": -0.32, "positions_Å": "Si38 5.67 5.96 21.91; Si42 5.68 9.18 21.91; C58 5.70 7.57 20.71; Si74 4.11 7.57 19.48; Si75 7.28 7.57 19.49"}, {"state": "C in the fourth atomic layer (under a dimer row)", "formula": "Si₂₂₃CH₃₂", "forms_relaxed_by_dft": 2, "bonded_neighbours_Å": {"C59": "Si43 1.96, Si39 1.96, Si75 1.96, Si76 1.98"}, "hirshfeld_charges_e": {"C59": -0.27}, "gap_eV": {"r²SCAN+rVV10": 0.6, "HSE06-D3(BJ)": 0.98}, "band_edges_from_the_vacuum_eV": {"r²SCAN+rVV10": {"highest_filled": -5.29, "lowest_empty": -4.7}, "HSE06-D3(BJ)": {"highest_filled": -5.49, "lowest_empty": -4.51}}, "dipole_e_Å": -0.29, "positions_Å": "Si39 9.48 5.97 21.66; Si43 9.48 9.17 21.66; C59 9.46 7.57 20.53; Si75 7.81 7.57 19.46; Si76 11.13 7.57 19.48"}, {"state": "C in the sixth atomic layer", "formula": "Si₂₂₃CH₃₂", "forms_relaxed_by_dft": 2, "bonded_neighbours_Å": {"C87": "Si102 1.98, Si75 1.99, Si71 2.00, Si103 2.00"}, "hirshfeld_charges_e": {"C87": -0.26}, "gap_eV": {"r²SCAN+rVV10": 0.64, "HSE06-D3(BJ)": 1.02}, "band_edges_from_the_vacuum_eV": {"r²SCAN+rVV10": {"highest_filled": -5.32, "lowest_empty": -4.68}, "HSE06-D3(BJ)": {"highest_filled": -5.49, "lowest_empty": -4.46}}, "dipole_e_Å": -0.31, "positions_Å": "Si71 7.51 4.06 19.08; Si75 7.55 7.29 19.08; C87 7.54 5.68 17.91; Si102 5.95 5.68 16.73; Si103 9.19 5.68 16.78"}, {"state": "C in the ninth atomic layer", "formula": "Si₂₂₃CH₃₂", "forms_relaxed_by_dft": 2, "bonded_neighbours_Å": {"C139": "Si122 1.99, Si151 2.00, Si155 2.00, Si123 2.00"}, "hirshfeld_charges_e": {"C139": -0.26}, "gap_eV": {"r²SCAN+rVV10": 0.64, "HSE06-D3(BJ)": 1.03}, "band_edges_from_the_vacuum_eV": {"r²SCAN+rVV10": {"highest_filled": -5.33, "lowest_empty": -4.69}, "HSE06-D3(BJ)": {"highest_filled": -5.49, "lowest_empty": -4.46}}, "dipole_e_Å": -0.31, "positions_Å": "Si122 5.95 7.57 14.94; Si123 9.19 7.57 14.99; C139 7.58 7.57 13.79; Si151 7.58 5.94 12.63; Si155 7.58 9.20 12.63"}]}, "run_times": ["r²SCAN+rVV10 relaxation in VASP, with the learned potential PET-MAD choosing the steps, 18 runs (256 atoms): 1,998 to 10,128 s each on 32 vCPUs (AMD EPYC, Intel Xeon).", "r²SCAN+rVV10 single point in VASP, after a rough start in RPBE, 18 runs (256 atoms): 1,041 to 4,668 s each on 32 vCPUs (AMD EPYC, Intel Xeon).", "rev-vdW-DF2 single point in VASP, after a rough start in RPBE, 8 runs (256 atoms): 756 to 1,929 s each on 32 vCPUs (AMD EPYC, Intel Xeon).", "RPBE single point in VASP, after a rough start in RPBE, 8 runs (256 atoms): 371 to 631 s each on 32 vCPUs (AMD EPYC, Intel Xeon).", "HSE06-D3(BJ) single point in VASP, after a rough start in RPBE, 8 runs (256 atoms): 5,539 to 22,071 s each on 32 vCPUs (AMD EPYC, Intel Xeon)."]}